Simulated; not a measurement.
{"formula": "Gd4PdCd", "space_group": "F-43m", "property": "relaxed structure and formation energy", "method": {"name": "r²SCAN", "program": "dft", "known_error": "On alloys and other crystals with few anions or none in our tests, it missed measured formation enthalpies by 0.05 eV per atom and volumes by 1.5% on average. Its competing phases and elements may have used any of our builds. Put on one zero, their energies agreed within 0.13 meV per atom in nine of ten, but about one magnetic run in fifty ended in another state."}, "notes": ["A learned potential took the relaxation's first steps, and DFT finished it. No distortion of lower symmetry was looked for, except any that an order of spins or orbitals brings, so the crystal may be unstable against one.", "The hull is built from a list of measured and predicted phases of these elements, in the same method. Most of those were relaxed by a learned potential and then loosely by DFT, which in a few left the potential's cell as it was.", "In our tests the cohesive energies of 22 transition metals missed by 0.4 eV per atom on average, and a compound carries its elements' errors in proportion.", "The states at the Fermi level are averaged over about 0.1 eV.", "A label such as Gd1 counts that element's sites, in the structure's order.", "Our list of phases has no other structure of this formula, so none was compared.", "r²SCAN can choose the wrong magnetic order in a metal."], "caution": "Some of these results are doubtful; see the notes after them.", "structure": {"cell": {"a": 13.836}, "sites": [["Gd", "16e", 0.1033, 0.1033, 0.1033], ["Gd", "24f", 0.3148, 0, 0], ["Gd", "24g", 0.5593, 0.25, 0.25], ["Pd", "16e", 0.8944, 0.8944, 0.8944], ["Cd", "16e", 0.3301, 0.3301, 0.3301]], "relaxed_in": "r²SCAN", "before_relaxation": {"source": "a calculated one from the Open Quantum Materials Database", "space_group": "F-43m", "cell": {"a": 13.818}, "sites": [["Gd", "16e", 0.103, 0.103, 0.103], ["Gd", "24f", 0.3156, 0, 0], ["Gd", "24g", 0.5594, 0.25, 0.25], ["Pd", "16e", 0.8942, 0.8942, 0.8942], ["Cd", "16e", 0.3316, 0.3316, 0.3316]]}}, "values": {"formation_energy_eV_per_atom": -0.422, "energy_above_hull_meV_per_atom": 7, "cohesive_energy_eV_per_atom": 3.96, "band_gap_eV": 0.0, "states_at_fermi_level_per_eV_per_atom": 0.77, "unenhanced_sommerfeld_coefficient_mJ_per_K2_per_mol_of_atoms": 1.82, "density_g_per_cm3": 8.5, "volume_Å3_per_atom": 27.59, "magnetic_order": "ferrimagnetic", "kind_of_order_is_decided_in_this_method": false, "net_moment_μB_per_formula_unit": 0.12, "dimensions_of_bonding": 3, "is_polar": false, "nearest_neighbours_Å": {"Gd–Pd": 2.89, "Cd–Cd": 3.13, "Gd–Cd": 3.33}, "neighbours": {"Gd1": "3 Pd at 2.89 Å, 3 Cd at 3.40 Å and 6 Gd (3 at 3.56 and 3 at 3.65 Å)", "Gd2": "2 Cd at 3.33 Å, 2 Pd at 3.56 Å and 10 Gd (2 at 3.56, 4 at 3.62 and 4 at 3.67 Å)", "Gd3": "2 Pd at 2.90 Å (154° apart), 2 Cd at 3.54 Å and 10 Gd (2 at 3.65, 4 at 3.67 and 4 at 3.73 Å)", "Pd": "9 Gd (3 at 2.89, 3 at 2.90 and 3 at 3.56 Å)", "Cd": "3 Cd at 3.13 Å and 9 Gd (3 at 3.33, 3 at 3.40 and 3 at 3.54 Å) [icosahedron]"}, "lowest_mixture_of_other_formulas": [{"formula": "Gd2Cd", "space_group": "I4/mmm", "share_of_atoms": 0.5, "formation_energy_eV_per_atom": -0.269, "structure_is_from": "Alexandria"}, {"formula": "Gd7Pd3", "space_group": "P6_3mc", "share_of_atoms": 0.417, "formation_energy_eV_per_atom": -0.537}, {"formula": "GdPd", "space_group": "Cmcm", "share_of_atoms": 0.083, "formation_energy_eV_per_atom": -0.849, "structure_is_from": "the Materials Project"}], "energy_above_that_mixture_meV_per_atom": 7}, "notes_on_the_results": {"notes": ["The formation energy is relative to ferromagnetic hcp Gd, fcc Pd (ferromagnetic in r²SCAN, unlike the real metal; the moments lower that metal by about 10 meV per Pd atom) and hcp Cd.", "The relaxed crystal is itself among the listed phases, one built by analogy with a form of Tb₄PdCd.", "The magnetic order is undecided, since the lowest states are too close to rank with confidence. Its opposed Gd moments are equal, as in an antiferromagnet, and it counts as ferrimagnetic only because the cell that was calculated lacks the symmetry that relates their sites in the structure that is given.", "In its magnetic order, a distortion strains the crystal by up to 0.6% and shifts atoms by up to 0.06 Å, which is averaged out in the structure that is given."]}, "run_times": {"relaxation_and_ground_state": ["The learned potential PET-OMat, first guess at the structure, which DFT may not use (24 atoms): 11 s on 4 vCPUs (AMD EPYC).", "r²SCAN single point (24 atoms, 16 k-points, spin-polarised): 1.8 min on 4 vCPUs (Intel Xeon).", "r²SCAN single point, 83 runs (spin-polarised): from 31 s (24 atoms, 4×4×4 k-mesh, light settings) to 4.2 min (24 atoms, 5×5×5 k-mesh) on 16 vCPUs, summing to 2.7 h.", "r²SCAN relaxation, 3 runs (24 atoms, 4×4×4 k-mesh, spin-polarised, 5 steps): 2.2 to 4.0 min each on 16 vCPUs, summing to 8.3 min.", "r²SCAN single point with band energies (24 atoms, 5×5×5 k-mesh, bands at 134 k-points, spin-polarised): 15 min on 16 vCPUs (Intel Xeon).", "Together these used 49 vCPU-hours."]}}